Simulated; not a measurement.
{"formula": "Ba2Mg6ZnGa", "space_group": "R-3m", "property": "optical response and colour of a metal", "method": {"name": "r²SCAN", "program": "dft", "known_error": "In our tests on 21 metals, its reflectance near 633 nm missed the measured one by 4 percentage points in the median, but by 19 to 28 in copper, TiN and AuAl₂, and in an earlier test by 38 in VN."}, "notes": ["The spectrum is that of independent particles, without local fields or spin–orbit coupling. The free electrons' damping isn't calculated, but taken as 0.1 eV. The transitions between bands are smeared by 0.1 eV, and their lifetimes, which would smooth peaks and dips, are left out.", "A reflectance is a flat surface's at normal incidence, and the colour is that of its mirror reflection in daylight. They and ε are means over polarisations. The film is free-standing and has that mean ε, and the sunlight is AM1.5G. The sphere is far smaller than the wavelength, and a value for a range is a mean over photon energy.", "The lowest plasmon is taken as the first energy at which ε₁ rises through zero with an ε₂ under 2, or under 5 if that zero is sharp. The strongest peak of energy loss can lie far higher. Over 8 eV ε₁ often grazes zero, so the plasmon can be many eV wide, and another zero could have counted. Its energy hasn't been tested against measurement."], "values": {"unscreened_plasma_energy_of_free_electrons_eV": 2.4, "least_unscreened_plasma_energy_over_polarisations_eV": 2.08, "polarisation_of_plasmon_and_onset": "across c", "lowest_plasmon_eV": 9.53, "interband_onset_eV": null, "reflectance_percent": {"450 nm": 64, "550 nm": 67, "633 nm": 66, "650 nm": 66}, "permittivity_at_633_nm": {"ε1": -11, "ε2": 24}, "interband_ε2": {"0.5 eV": 37, "0.75 eV": 45, "1 eV": 45, "1.25 eV": 41, "1.5 eV": 34, "2 eV": 23, "3 eV": 8.7, "5 eV": 2.3}, "plasmonic_quality_−ε1/ε2_at_633_nm": 0.45, "colour_CIELAB": {"L*": 85, "a*": -1, "b*": 2, "C*": 2}, "sunlight_absorbed_by_an_opaque_piece_percent": 35, "daylight_through_a_10_nm_film_percent": 22, "width_of_hyperbolic_range_eV": 0.0, "absorption_of_a_small_sphere_in_water_um2_per_um3": {"400 to 700 nm": 17, "700 to 1350 nm": 3.8}, "mean_interband_ε2_from_800_to_2500_nm": 40}, "structure": {"cell": {"a": 7.264, "c": 18.84}, "sites": [["Ba", "6c", 0, 0, 0.2101], ["Mg", "18h", 0.1391, 0.8609, 0.6152], ["Zn", "3a", 0, 0, 0], ["Ga", "3b", 0, 0, 0.5]], "relaxed_in": "r²SCAN", "starting_structure": "a calculated one from the Alexandria database"}, "ground_state": {"method": "r²SCAN", "program": "dft", "energy_above_hull_meV_per_atom": 71, "magnetic_order": "none"}, "notes_on_the_results": {"notes": ["The free electrons' plasma energy is 2.40 eV (2.5 across c and 2.1 along c). The plasmon is given for light polarised across c, where the crystal conducts best. That polarisation's ε₁ first rises through zero at 0.42 eV, but with an ε₂ of 45 that is too damped to count as a plasmon. The lowest zero that is sharp, or has little loss, is the plasmon at 9.53 eV.", "Up to 8 eV, the mean ε₂ of the transitions between bands has a local peak of 44 at 0.9 eV. For light polarised across c, the ε₂ of the transitions between bands is already over 1 at 0.3 eV, the lowest energy that is looked at, so no onset is given. A clear window, in which it stays under 1 just above the plasmon, is looked for only where the plasmon lies under 5 eV.", "At 633 nm, depending on the polarisation, it reflects 65% across c and 68% along c, a contrast of 2 points by the unrounded values.", "The absorption of a small sphere of it in water has no strong, clear peak between 0.5 and 5 eV, but rises to 235 μm² per μm³ by 5 eV. The sphere's plasmon needs ε₁ near −3.5 and a small ε₂.", "From 0.3 eV, the lowest energy that is looked at, to 0.42 eV, ε₁ is negative for one polarisation and positive for another, and that is the widest of several such stretches. But to count as hyperbolic it has to be larger in size than ε₂ in both, and no such range is 0.05 eV wide. Within that stretch it comes nearest at 0.30 eV, where ε is −21 + 76i across c and 23 + 76i along c."]}, "run_times": {"this_property": ["r²SCAN single point with independent-particle optics (10 atoms, 6×6×6 k-mesh, 142 bands, k·p interpolation between the k-points): 93 s on 4 vCPUs (AMD EPYC)."]}}